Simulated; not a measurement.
{"formula": "(H3O)HSO4", "space_group": "P2_1/c", "property": "Bader charges", "method": {"name": "r²SCAN+rVV10, with Bader's analysis of the density", "program": "our DFT code", "known_error": "In our tests on over 100 crystals, our DFT code's and VASP's mean charges of an element differed by 0.01 e in the median, and by about 0.3 e at most, in perchlorates, where our DFT code's match a calculation with all the electrons."}, "notes": ["Sites are numbered by element in the order of the structure's list, and are given only where an element's atoms differ by 0.05 e or more.", "A Bader charge is not an oxidation state: in a salt it's usually smaller, and in an alloy it also counts how the atoms share the space.", "Our own script averages the atoms' charges, and gives any maximum of the density on a bond between two like atoms of a non-metal or metalloid to those atoms.", "The remaining notes are on the crystal's structure and ground state.", "In a crystal of molecules, the gap in r²SCAN+rVV10 was typically 35 to 45% narrower than by G₀W₀ in our tests."], "structure": {"cell": {"a": 6.944, "b": 6.917, "c": 8.005, "beta": 106.19}, "sites": [["H", "4e", 0.0932, 0.1834, 0.104], ["H", "4e", 0.2313, 0.6656, 0.795], ["H", "4e", 0.2769, 0.6163, 0.2252], ["H", "4e", 0.4073, 0.6933, 0.4177], ["S", "4e", 0.2494, 0.1557, 0.4569], ["O", "4e", 0.0559, 0.2408, 0.4926], ["O", "4e", 0.1713, 0.0638, 0.2852], ["O", "4e", 0.2701, 0.6973, 0.328], ["O", "4e", 0.3385, 0.0145, 0.5904], ["O", "4e", 0.3841, 0.1834, 0.9545]], "relaxed_in": "r²SCAN+rVV10", "starting_structure": "a measured one from the Crystallography Open Database"}, "values": {"mean_charges_e": {"H": 0.68, "S": 4.06, "O": -1.36}, "charges_of_unlike_sites_e": {"O1": -1.32, "O2": -1.41, "O3": -1.25, "O4": -1.41, "O5": -1.39}, "mean_basin_volumes_Å3": {"H": 1.3, "S": 3.5, "O": 16.5}}, "ground_state": {"method": "r²SCAN+rVV10", "program": "our DFT code", "energy_above_hull_meV_per_atom": 0, "magnetic_order": "none"}, "run_times": {"this_property": ["Our DFT code, r²SCAN+rVV10 single point with Bader charges (40 atoms, 120 k-points): 32 s on 16 vCPUs (AMD EPYC)."]}}